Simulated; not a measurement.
{"formula": "BiSc2TeO8", "space_group": "Cmmm", "property": "plasma frequency and Fermi velocity", "method": {"name": "r²SCAN", "program": "The DFT code and BoltzTraP2 26.3.1", "known_error": "In our tests on 28 metals, its plasma frequencies missed the measured ones by 13% in the median and were mostly too high, most of all in the magnets Fe and FeSn, at 1.7 and 2.6 times the measured."}, "notes": ["BoltzTraP2 interpolated the bands from 604 irreducible k-points. The sums over the Fermi surface are at 300 K, without spin–orbit coupling. The plasma frequency is Drude's, unscreened. All electrons are taken to have one mean free path λ, which isn't calculated. Correlations that make electrons heavier are left out.", "The remaining notes are on the crystal's structure and ground state.", "By the formula's charges, its Bi or Te has a partly filled s shell, so in the real crystal those ions may split into two valences and open a gap. In our tests BaBiO₃, SrBiO₃ and BiO₂ were metals with one Bi site, but had gaps in lower forms with two."], "caution": "Some of these results are doubtful; see the notes after them.", "structure": {"cell": {"a": 6.678, "b": 6.851, "c": 6.615}, "sites": [["Bi", "2a", 0, 0, 0], ["Sc", "4l", 0, 0.5, 0.2583], ["Te", "2d", 0, 0, 0.5], ["O", "4g", 0.3205, 0, 0], ["O", "4h", 0.2888, 0, 0.5], ["O", "8n", 0, 0.1912, 0.2842]], "relaxed_in": "r²SCAN", "starting_structure": "a calculated one from the Alexandria database"}, "values": {"plasma_frequency_eV": 2.64, "rms_fermi_velocity_1e5_m_per_s": 5.9, "resistivity_times_mean_free_path_1e-16_ohm_m2": 42.0, "lowest_plasma_frequency_eV": 0.24, "highest_plasma_frequency_eV": 4.38, "resistivity_times_mean_free_path_along_best_axis_1e-16_ohm_m2": 15.3, "resistivity_times_mean_free_path_along_worst_axis_1e-16_ohm_m2": null}, "ground_state": {"method": "r²SCAN", "program": "dft", "energy_above_hull_meV_per_atom": 72, "magnetic_order": "none"}, "notes_on_the_results": {"notes": ["The plasma frequency is 4.38 eV along a, 1.30 along c and 0.24 along b, with a root mean square of 2.64. On their own k-mesh, these sums have 0.097 states per eV and atom at the Fermi level.", "The resistivity times λ is 15.3 × 10⁻¹⁶ Ω m² along a, 172 along c and 5200 along b, with a harmonic mean of 42.0. A product of over 999 isn't given as a value, since it is only rough, and the k-mesh's noise can make it far too low.", "Its free electrons move almost only along one direction. Such a metal often opens a gap by a Peierls distortion, which needs a larger cell or less symmetry than the relaxation allows.", "The remaining notes are on the crystal's structure and ground state.", "The ground state's Fermi level lies about 0.8 eV below a gap of about 1.5 eV, with 1 hole between them for every 12 atoms."]}, "run_times": {"this_property": ["r²SCAN single point with band energies, 5 runs (12 atoms, 300 k-points): from 9 s (bands at 228 k-points) to 21 s (bands at 604 k-points) on 16 vCPUs (Intel Xeon), summing to 72 s.", "BoltzTraP2, band interpolation and Boltzmann transport, 3 runs (12 atoms, 1 band): from 2 s (93 irreducible k-points) to 5 s (604 irreducible k-points) on 4 vCPUs (AMD EPYC), summing to 10 s.", "Together these used 20 vCPU-minutes."]}}